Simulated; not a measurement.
{"formula": "KInF4", "space_group": "Pnma", "property": "spin–orbit splittings at the band edges", "method": {"name": "r²SCAN with spin–orbit coupling", "program": "dft", "known_error": "In our tests on 11 semiconductors with no atom heavier than tellurium, r²SCAN's split-off energies were typically 5% under the measured ones (in Carrier and Wei, arXiv:cond-mat/0403409), while its gaps are usually too narrow, and its spin splittings have had only one test against measurement (Sakano et al., arXiv:1205.3005)."}, "notes": ["The bands, and so the gap, were made self-consistent with spin–orbit coupling, with no atom moved.", "The crystal has an inversion, which with time reversal keeps every level twofold, so no band's spins are split.", "Coordinates of k are in the reciprocal axes of the conventional cell.", "The remaining notes are on the crystal's structure and ground state.", "The gap of a halide in r²SCAN is typically 25 to 35% too narrow, by our tests."], "structure": {"cell": {"a": 12.473, "b": 7.926, "c": 8.183}, "sites": [["K", "4c", 0.0097, 0.25, 0.1225], ["K", "4c", 0.0304, 0.25, 0.6256], ["In", "8d", 0.2459, 0.5013, 0.373], ["F", "4c", 0.2902, 0.25, 0.3186], ["F", "4c", 0.303, 0.25, 0.9256], ["F", "8d", 0.0879, 0.055, 0.3593], ["F", "8d", 0.0964, 0.0578, 0.89], ["F", "8d", 0.242, 0.0627, 0.6231]], "relaxed_in": "r²SCAN", "starting_structure": "a calculated one from the Materials Cloud three-dimensional crystals database, as copied in the data set Massive Atomic Diversity"}, "values": {"r²SCAN_gap_without_the_coupling_eV": 5.43, "r²SCAN_gap_with_the_coupling_eV": 5.43, "valence_top_at": "zone-boundary point k = (0.5, 0, 0)", "conduction_bottom_at": "Γ", "valence_spin_splitting_meV": 0, "valence_spin_splitting_coefficient_α_eV_Å": 0, "conduction_spin_splitting_meV": 0, "conduction_spin_splitting_coefficient_α_eV_Å": 0}, "ground_state": {"method": "r²SCAN", "program": "dft", "energy_above_hull_meV_per_atom": 1, "magnetic_order": "none"}, "notes_on_the_results": {"notes": ["Without the coupling, neither edge is a threefold level that lies clear of the other bands, so no split-off energy is given."]}, "run_times": {"this_property": ["r²SCAN+SOC single point with band energies (48 atoms, 18 k-points, with a search for the band edges over many further k-points): 54 s on 16 vCPUs (AMD EPYC)."]}}